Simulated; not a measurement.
{"formula": "Rb2S", "space_group": "P6_3/mmc", "property": "phonon spectrum", "method": {"name": "harmonic phonons by finite displacements in r²SCAN+rVV10", "program": "Our DFT code for the forces and phonopy 4.13 for the interpolation, with our own scripts for the force constants and sums", "known_error": "In our tests of r²SCAN, 11 of 136 crystals with a measured structure had an imaginary mode, and in 7 crystals whose lowest mode was at 20i to 73i cm⁻¹, VASP's lay within 9 cm⁻¹ of it."}, "notes": ["The force constants are from frozen waves at 12 distinct wavevectors, on a superlattice that is at least 22 Å across.", "The LO–TO splitting is from Born charges and ε∞ found by perturbation theory in our DFT code with r²SCAN.", "The optical frequencies at Γ are without the shift of the longitudinal modes.", "The zone's boundary is listed only where a wave doubles the cell.", "The dispersion's lines are in the reciprocal axes of the conventional cell, and run from Γ up to the wave that doubles the primitive cell. A point with * is interpolated, which is least sure for the lowest branches, and can make a real mode imaginary. At ζ = 0 the longitudinal modes have their shift for that direction.", "A negative frequency is an imaginary one.", "The remaining notes are on the crystal's structure and ground state.", "A real form can lie above another if it is made at high pressure or temperature. DFT can also misrank two forms, as r²SCAN puts rutile above anatase, and hcp Co above bcc.", "The gap in r²SCAN+rVV10 is typically 20 to 30% too narrow, by our tests."], "caution": "Some of these results are doubtful; see the notes after them.", "structure": {"cell": {"a": 5.501, "c": 7.243}, "sites": [["Rb", "2a", 0, 0, 0], ["Rb", "2c", "1/3", "2/3", 0.25], ["S", "2d", "1/3", "2/3", 0.75]], "relaxed_in": "r²SCAN+rVV10", "starting_structure": "a calculated one from the Materials Project"}, "values": {"has_imaginary_modes": true, "most_imaginary_frequency_cm-1": -30, "most_imaginary_at": "M", "highest_frequency_cm-1": 236, "optical_frequencies_at_gamma_cm-1": [47, 47, 51, 61, 75, 76, 76, 77, 77, 101, 141, 176, 176, 182, 182], "highest_longitudinal_frequency_at_gamma_cm-1": 236, "frequencies_at_zone_boundary_cm-1": {"M": [-30, 27, 48, 48, 49, 56, 64, 79, 85, 93, 98, 110, 114, 114, 175, 178, 187, 202], "L": [18, 18, 31, 31, 68, 68, 77, 77, 81, 81, 106, 106, 118, 118, 176, 176, 193, 193], "A": [37, 37, 37, 37, 52, 52, 76, 76, 76, 76, 76, 76, 161, 161, 179, 179, 179, 179]}, "dispersion_cm-1": {"(ζ, 0, 0)": {"ζ = 0": [0, 0, 0, 47, 47, 51, 61, 75, 76, 77, 77, 93, 101, 141, 176, 182, 182, 236], "ζ = 1/8*": [11, 16, 30, 38, 47, 52, 67, 68, 77, 81, 84, 93, 101, 138, 176, 181, 181, 232], "ζ = 1/4": [12, 20, 34, 47, 53, 54, 61, 73, 82, 82, 89, 97, 107, 129, 175, 180, 181, 223], "ζ = 3/8*": [-25, 26, 42, 48, 52, 57, 64, 77, 83, 91, 92, 103, 117, 118, 175, 178, 182, 211], "ζ = 1/2": [-30, 27, 48, 48, 49, 56, 64, 79, 85, 93, 98, 110, 114, 114, 175, 178, 187, 202]}, "(ζ, ζ, 0)": {"ζ = 0": [0, 0, 0, 47, 47, 51, 61, 75, 76, 77, 77, 93, 101, 141, 176, 182, 182, 236], "ζ = 1/6*": [14, 27, 27, 48, 55, 57, 61, 74, 85, 86, 93, 95, 109, 126, 175, 179, 180, 220], "ζ = 1/4": [-20, 20, 39, 49, 53, 59, 64, 76, 94, 97, 98, 103, 113, 118, 174, 180, 181, 203], "ζ = 1/3*": [-15, -15, 46, 49, 53, 53, 72, 72, 100, 102, 103, 103, 115, 115, 173, 183, 183, 192], "ζ = 1/2": [-30, 27, 48, 48, 49, 56, 64, 79, 85, 93, 98, 110, 114, 114, 175, 178, 187, 202]}, "(0, 0, ζ)": {"ζ = 0": [0, 0, 0, 47, 47, 56, 61, 76, 76, 77, 77, 101, 141, 174, 176, 176, 182, 182], "ζ = 1/8*": [11, 11, 17, 46, 46, 57, 61, 76, 76, 77, 77, 99, 143, 173, 177, 177, 181, 181], "ζ = 1/4": [21, 21, 32, 45, 45, 60, 61, 76, 76, 77, 77, 93, 148, 170, 177, 177, 181, 181], "ζ = 3/8*": [30, 30, 42, 42, 44, 57, 67, 76, 76, 76, 76, 85, 155, 166, 178, 178, 180, 180], "ζ = 1/2": [37, 37, 37, 37, 52, 52, 76, 76, 76, 76, 76, 76, 161, 161, 179, 179, 179, 179]}}, "density_of_states": {"bin_width_cm-1": 20, "percent_of_modes": [3, 9, 13, 18, 15, 14, 2, 0, 10, 9, 3, 0], "percent_imaginary": 3.6}, "mean_frequency_cm-1": null, "zero_point_energy_meV_per_atom": null, "vibrational_entropy_J_per_K_mol_atoms": null, "isochoric_heat_capacity_J_per_K_mol_atoms": null}, "ground_state": {"method": "r²SCAN+rVV10", "program": "our DFT code", "energy_above_hull_meV_per_atom": 29, "magnetic_order": "none"}, "notes_on_the_results": {"notes": ["There are imaginary modes at 5 of the 12 wavevectors that were calculated. The lowest calculated mode is 30i cm⁻¹ at M. It has 100% of its kinetic energy on Rb. Rb moves furthest. So the crystal would distort at 0 K, unless zero-point motion prevents it. Heat can make such a structure stable, which harmonic phonons can't show.", "The sums over the modes don't count as values, since they need every mode to be real. With every imaginary mode, which is 3.6% of all, taken as a real one of the same size, the sums over the zone give a mean frequency of 96 cm⁻¹, a zero-point energy of 17.9 meV per atom, and at 298 K an entropy of 49.6 and a heat capacity of 24.4 J/(K·mol of atoms).", "The remaining notes are on the crystal's structure and ground state.", "The crystal lies 29 meV per atom above another structure of this formula, a measured one (COD 9009068) in space group Fm-3m."]}, "run_times": {"this_property": ["Our DFT code, r²SCAN+rVV10 single point (6 atoms, 192 k-points): 22 s on 4 vCPUs (Intel Xeon).", "Our DFT code, r²SCAN+rVV10 single point, 44 runs: from 6 s (6 atoms, 192 k-points) to 70 s (24 atoms, 48 k-points) on 16 vCPUs, summing to 17 min.", "Our DFT code, r²SCAN DFPT permittivity and Born charges with their ground state (6 atoms, 100 k-points, further k-points of its own for the field's response): 50 s on 4 vCPUs (Intel Xeon).", "phonopy, phonon spectrum and thermal properties from given force constants (6 atoms): 2 s on 4 vCPUs (AMD EPYC).", "phonopy, phonon density of states from given force constants (6 atoms): 2 s on 4 vCPUs (AMD EPYC).", "phonopy, phonon dispersion from given force constants (6 atoms): 2 s on 4 vCPUs (AMD EPYC).", "Together these used 4.6 vCPU-hours."]}}